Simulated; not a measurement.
{"formula": "ScMgIr4", "space_group": "F-43m", "property": "orbital make-up of the electronic states", "method": {"name": "r²SCAN, with Löwdin's projections of the states", "program": "our DFT code", "known_error": "In our tests on 61 crystals, our DFT code and VASP agreed within 0.05 eV on a centre and 1 point on a share nine times in ten, but another choice of orbitals often changes a share by 10 to 60% of itself, and typically moves a centre by 0.1 eV, or by 0.3 for an early metal's d and 0.7 for a metal's p."}, "notes": ["Our DFT code projects the states on free atoms' orbitals, made orthogonal by Löwdin's method, and our own script averages over energy, so counts and shares are approximate.", "A shell's centre is the mean energy of the middle 80% of its filled states, over all its element's atoms, and its marks are the means around their 10% and 90% points. Its count includes its share of the bonds, so a formally empty shell has one too.", "Energies are from the Fermi level, and states are counted down to −12 eV, or −17 for Sc 3d. A shell may have gaps between its marks, so its centre is a mean and needn't be a level. Weight in a distant band can pull a mark far out, and the centre too.", "Densities of states are of both spins, and are converged to about 5%, except beside narrow peaks and in dips. Those at the Fermi level are averaged over about 0.1 eV, so beside a steep edge they take in its tail.", "The rest of the states lies in shells that aren't named, such as most elements' outer s, or in no orbital, as between the atoms. Most metals' empty p shells aren't projected on, so their neighbours' counts and shares take in part of that weight.", "The d shell of Sc is wide enough to take in part of the neighbours' states, so its weight in the filled states and at the Fermi level can be too high.", "These states are calculated without spin–orbit coupling, which would split Ir 5d."], "values": {"filled_shells": {"Sc 3d": {"electrons_per_atom": 1.8, "centre_eV": -2.62, "lower_mark_eV": -5.5, "upper_mark_eV": -0.7}, "Ir 5d": {"electrons_per_atom": 8.0, "centre_eV": -3.26, "lower_mark_eV": -5.8, "upper_mark_eV": -0.6}}, "states_at_the_fermi_level_per_eV_per_atom": 0.86, "mean_states_per_eV_per_atom_in_ranges_from_the_fermi_level": {"−1.5 to 0 eV": 0.97, "−0.3 to 0 eV": 0.93, "0 to 0.3 eV": 0.7, "0 to 1.5 eV": 0.68}, "shares_at_the_fermi_level_percent": {"Ir 5d": 83, "Sc 3d": 9, "the rest": 7}, "states_at_the_fermi_level_per_eV_per_atom_of_its_element": {"Sc 3d": 0.48, "Ir 5d": 1.07}}, "structure": {"cell": {"a": 7.336}, "sites": [["Sc", "4a", 0, 0, 0], ["Mg", "4c", 0.25, 0.25, 0.25], ["Ir", "16e", 0.6248, 0.6248, 0.6248]], "relaxed_in": "r²SCAN", "starting_structure": "a calculated one from the Alexandria database"}, "ground_state": {"method": "r²SCAN", "program": "our DFT code", "energy_above_hull_meV_per_atom": 56, "magnetic_order": "none"}, "notes_on_the_results": {"notes": ["Within 1.5 eV of the Fermi level the density of states, per eV and atom and averaged over about 0.1 eV, is highest (1.52) at −0.75 eV. It stays above half of that from −1.28 to −0.48 eV. Within 1.5 eV of the Fermi level it is lowest (0.31) at +0.35 eV."]}, "run_times": {"this_property": ["Our DFT code, r²SCAN single point with density of states (6 atoms, 9×9×9 k-mesh, 16×16×16 k-mesh for the density of states): 35 s on 4 vCPUs (AMD EPYC)."]}}